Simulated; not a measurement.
{"formula": "MgS", "space_group": "Fm-3m", "property": "the elastic constants, and the bulk, shear and Young's moduli, in HSE06+D3", "method": {"name": "small strains in HSE06, starting from the crystal as relaxed in HSE06+D3", "program": "dft", "run_in": "HSE06+D3", "as_run": ["The DFT code strained the relaxed crystal in HSE06+D3. Its stresses are corrected for a coarse k-mesh by runs of r²SCAN+rVV10."], "in_general": "The crystal is relaxed in HSE06, with D3 dispersion if its ground state is in HSE06+D3 or has layers, chains or molecules, and strained slightly along each independent direction, in its magnetic order. Each cell's atoms are relaxed on a coarse k-mesh, and r²SCAN's change of stress on a fine one corrects for that, except in magnetic, correlated or nearly gapless insulators. The moduli are Hill's means at 0 K. The DFT code relaxes the crystal and each strained cell's atoms, and gives the stresses. Our own scripts combine them and fit the constants."}, "notes": ["The DFT code strained the relaxed crystal in HSE06+D3. Its stresses are corrected for a coarse k-mesh by runs of r²SCAN+rVV10."], "structure": {"cell": {"a": 5.114}, "sites": [["Mg", "4a", 0, 0, 0], ["S", "4b", 0.5, 0.5, 0.5]], "relaxed_in": "HSE06+D3", "starting_structure": "a measured one from the Crystallography Open Database"}, "values": {"bulk_modulus_in_HSE06+D3_in_GPa": 88, "shear_modulus_in_HSE06+D3_in_GPa": 64, "Young's_modulus_in_HSE06+D3_in_GPa": 154}, "notes_on_the_results": {"notes": ["Elastic constants in GPa (atoms relaxed under strains of about 1%): C₁₁ = 178, C₁₂ = 42.4, C₄₄ = 61.2.", "A polycrystal, by Hill's mean: bulk modulus 87.7 GPa, shear modulus 63.8 GPa, Young's modulus 154 GPa, Poisson's ratio 0.21.", "Held at the hybrid's lattice and not its own, and with its atoms relaxed, r²SCAN+rVV10 gives a bulk modulus of 96.9 GPa and a shear modulus of 66.4 GPa."]}, "run_times": {"this_calculation": ["r²SCAN+rVV10 relaxation in a fixed cell for the elastic constants, 3 runs (2 atoms, 8×8×8 k-mesh, 1 step): 2 to 3 s each on 4 vCPUs (AMD EPYC), summing to 8 s.", "HSE06+D3 relaxation in a fixed cell for the elastic constants, 2 runs (2 atoms, 5×5×5 k-mesh, 1 step): 3 to 7 s each on 16 vCPUs (Intel Xeon).", "r²SCAN+rVV10 single point for the elastic constants, 4 runs (2 atoms): from 2 s (5×5×5 k-mesh) to 6 s (8×8×8 k-mesh) on 4 vCPUs, summing to 14 s.", "Together these used 4.1 vCPU-minutes."]}}